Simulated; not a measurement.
{"formula": "FrVOCl4", "space_group": "C2", "property": "spin–orbit splittings at the band edges", "method": {"name": "r²SCAN with spin–orbit coupling", "program": "dft", "known_error": "In our tests on 11 semiconductors with no atom heavier than tellurium, r²SCAN's split-off energies were typically 5% under the measured ones (in Carrier and Wei, arXiv:cond-mat/0403409), while its gaps are usually too narrow, and its spin splittings have had only one test against measurement (Sakano et al., arXiv:1205.3005)."}, "notes": ["The bands, and so the gap, were made self-consistent with spin–orbit coupling, with no atom moved.", "Coordinates of k are in the reciprocal axes of the conventional cell.", "The remaining notes are on the crystal's structure and ground state.", "Nearly all the compounds of Fr from which the hull is built are copies of like elements' compounds, so a missing competing phase is likelier than usual.", "In our tests on five chlorides and bromides, the gap in r²SCAN with a U was up to 1.5 eV too narrow."], "structure": {"cell": {"a": 11.011, "b": 5.281, "c": 6.979, "beta": 109.84}, "sites": [["Fr", "2a", 0, 0, 0], ["V", "2b", 0, 0.409, 0.5], ["O", "2b", 0, 0.1124, 0.5], ["Cl", "4c", 0.149, 0.5117, 0.3585], ["Cl", "4c", 0.1522, 0.5052, 0.8077]], "relaxed_in": "r²SCAN+U+rVV10 (U = 1 eV on V)", "starting_structure": "a guess, made by putting other elements into another crystal's structure, with its cell estimated from like compounds, by learned potentials and a fit to DFT's volumes"}, "values": {"r²SCAN_gap_without_the_coupling_eV": 1.45, "r²SCAN_gap_with_the_coupling_eV": 1.44, "valence_top_at": "near k = (0.71, 0, 0.02)", "conduction_bottom_at": "near k = (0.96, 0, 0)", "valence_spin_splitting_meV": 4, "conduction_spin_splitting_meV": 1, "conduction_spin_splitting_coefficient_α_eV_Å": "under 0.05"}, "ground_state": {"method": "r²SCAN+U+rVV10", "program": "dft", "energy_above_hull_meV_per_atom": 3, "magnetic_order": "none"}, "notes_on_the_results": {"notes": ["Without the coupling, neither edge is a threefold level that lies clear of the other bands, so no split-off energy is given.", "Spins at the valence edge: the band's two branches lie 3.6 meV apart. The edge lies 0.171 Å⁻¹ from the zone-boundary point k = (1, 0, 0), where time reversal makes them meet, and 13 meV higher than the band there. That is more than the splitting, so the edge has been moved by something else, and no linear coefficient describes it.", "Spins at the conduction edge: the band's two branches lie 1.4 meV apart. The edge lies 0.025 Å⁻¹ from the zone-boundary point k = (1, 0, 0), where time reversal makes them meet, and under 1 meV lower than the band there. Near that point they have no splitting that is linear in k, or one with a coefficient under 0.05 eV Å. The fit gives about 0.031, which is too small to be resolved here."]}, "run_times": {"this_property": ["r²SCAN single point, 2 runs (7 atoms): 17 s (60 k-points) and 30 s (245 k-points) on 4 vCPUs (Intel Xeon).", "r²SCAN single point with band energies, 2 runs (7 atoms, 60 k-points): 16 s (bands at 28 k-points) and 42 s (bands at 106 k-points) on 4 vCPUs (Intel Xeon).", "r²SCAN+SOC single point with band energies (7 atoms, 60 k-points, with a search for the band edges over many further k-points): 2.0 min on 16 vCPUs (Intel Xeon).", "Together these used 40 vCPU-minutes."]}}